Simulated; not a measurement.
{"formula": "V2CoB2", "space_group": "P4/mbm", "property": "orbital make-up of the electronic states", "method": {"name": "r²SCAN, with Löwdin's projections of the states", "program": "our DFT code", "known_error": "In our tests on 61 crystals, our DFT code and VASP agreed within 0.05 eV on a centre and 1 point on a share nine times in ten, but another choice of orbitals often changes a share by 10 to 60% of itself, and typically moves a centre by 0.1 eV, or by 0.3 for an early metal's d and 0.7 for a metal's p."}, "notes": ["Our DFT code projects the states on free atoms' orbitals, made orthogonal by Löwdin's method, and our own script averages over energy, so counts and shares are approximate.", "A shell's centre is the mean energy of the middle 80% of its filled states, over all its element's atoms, and its marks are the means around their 10% and 90% points. Its count includes its share of the bonds, so a formally empty shell has one too.", "Energies are from the Fermi level, and states are counted down to −12 eV, or −17 for V 3d and B 2p. A shell may have gaps between its marks, so its centre is a mean and needn't be a level. Weight in a distant band can pull a mark far out, and the centre too.", "Densities of states are of both spins, and are converged to about 5%, except beside narrow peaks and in dips. Those at the Fermi level are averaged over about 0.1 eV, so beside a steep edge they take in its tail.", "The rest of the states lies in shells that aren't named, such as most elements' outer s, or in no orbital, as between the atoms. Most metals' empty p shells aren't projected on, so their neighbours' counts and shares take in part of that weight.", "The remaining notes are on the crystal's structure and ground state.", "r²SCAN puts the magnetic metals Cr, Fe and Co too low in energy beside many of their compounds, so one that has been made can seem unstable, most of all where that element is among its competing phases.", "r²SCAN can give a metal moments that are too large, or that the real one lacks, and can choose the wrong order."], "values": {"filled_shells": {"V 3d": {"electrons_per_atom": 3.9, "centre_eV": -2.75, "lower_mark_eV": -6.1, "upper_mark_eV": -0.6}, "Co 3d": {"electrons_per_atom": 7.6, "centre_eV": -3.17, "lower_mark_eV": -5.1, "upper_mark_eV": -1.5}, "B 2p": {"electrons_per_atom": 2.7, "centre_eV": -4.39, "lower_mark_eV": -8.0, "upper_mark_eV": -2.0}}, "states_at_the_fermi_level_per_eV_per_atom": 0.36, "mean_states_per_eV_per_atom_in_ranges_from_the_fermi_level": {"−1.5 to 0 eV": 0.45, "−0.3 to 0 eV": 0.36, "0 to 0.3 eV": 0.46, "0 to 1.5 eV": 0.81}, "shares_at_the_fermi_level_percent": {"V 3d": 75, "Co 3d": 15, "B 2p": 7, "the rest": 3}, "states_at_the_fermi_level_per_eV_per_atom_of_its_element": {"V 3d": 0.68, "Co 3d": 0.27, "B 2p": 0.065}}, "structure": {"cell": {"a": 5.524, "c": 3.048}, "sites": [["V", "4g", 0.1779, 0.6779, 0], ["Co", "2b", 0, 0, 0.5], ["B", "4h", 0.3872, 0.8872, 0.5]], "relaxed_in": "r²SCAN", "starting_structure": "a calculated one from the Alexandria database"}, "ground_state": {"method": "r²SCAN", "program": "our DFT code", "energy_above_hull_meV_per_atom": 42, "magnetic_order": "ferromagnetic"}, "notes_on_the_results": {"notes": ["Within 1.5 eV of the Fermi level the density of states, per eV and atom and averaged over about 0.1 eV, is highest (1.08) at +0.80 eV. Within 1.5 eV of the Fermi level it is lowest (0.25) at −0.45 eV."]}, "run_times": {"this_property": ["Our DFT code, r²SCAN single point with density of states (10 atoms, 588 k-points, 3,024-point k-mesh for the density of states, spin-polarised): 28 s on 16 vCPUs (AMD EPYC)."]}}